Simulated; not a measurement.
{"formula": "Ba3Pt2Sb3", "space_group": "Cmcm", "property": "optical response and colour of a metal", "method": {"name": "r²SCAN+rVV10", "program": "dft", "known_error": "In our tests on 21 metals, its reflectance near 633 nm missed the measured one by 4 percentage points in the median, but by 19 to 28 in copper, TiN and AuAl₂, and in an earlier test by 38 in VN."}, "notes": ["The spectrum is that of independent particles, without local fields or spin–orbit coupling. The free electrons' damping isn't calculated, but taken as 0.1 eV. The transitions between bands are smeared by 0.1 eV, and their lifetimes, which would smooth peaks and dips, are left out.", "A reflectance is a flat surface's at normal incidence, and the colour is that of its mirror reflection in daylight. They and ε are means over polarisations. The film is free-standing and has that mean ε, and the sunlight is AM1.5G. The sphere is far smaller than the wavelength, and a value for a range is a mean over photon energy. The dip is the lowest clear local minimum from 390 to 750 nm, and its place is only rough.", "The lowest plasmon is taken as the first energy at which ε₁ rises through zero with an ε₂ under 2, or under 5 if that zero is sharp. The strongest peak of energy loss can lie far higher. Over 8 eV ε₁ often grazes zero, so the plasmon can be many eV wide, and another zero could have counted. Its energy hasn't been tested against measurement."], "caution": "The crystal's structure or ground state is in some doubt; see the notes after the results.", "values": {"unscreened_plasma_energy_of_free_electrons_eV": 2.88, "least_unscreened_plasma_energy_over_polarisations_eV": 1.79, "polarisation_of_plasmon_and_onset": "along a", "lowest_plasmon_eV": 11.49, "interband_onset_eV": null, "reflectance_percent": {"450 nm": 40, "550 nm": 36, "633 nm": 30, "650 nm": 30}, "permittivity_at_633_nm": {"ε1": 6.7, "ε2": 7.2}, "dip_in_reflectance": {"wavelength_nm": 650, "reflectance_percent": 30}, "interband_ε2": {"0.5 eV": 25, "0.75 eV": 16, "1 eV": 12, "1.25 eV": 11, "1.5 eV": 7.6, "2 eV": 7.1, "3 eV": 12, "5 eV": 7.1}, "colour_CIELAB": {"L*": 66, "a*": -2, "b*": -6, "C*": 6}, "sunlight_absorbed_by_an_opaque_piece_percent": 60, "daylight_through_a_10_nm_film_percent": 41, "width_of_hyperbolic_range_eV": 0.0, "absorption_of_a_small_sphere_in_water_um2_per_um3": {"400 to 700 nm": 13, "700 to 1350 nm": 9.9}, "mean_interband_ε2_from_800_to_2500_nm": 13}, "structure": {"cell": {"a": 4.691, "b": 12.518, "c": 16.338}, "sites": [["Ba", "4c", 0, 0.1382, 0.25], ["Ba", "8f", 0, 0.4288, 0.1041], ["Pt", "8f", 0, 0.2772, 0.6009], ["Sb", "4c", 0, 0.835, 0.25], ["Sb", "8f", 0, 0.1566, 0.0399]], "relaxed_in": "r²SCAN+rVV10", "starting_structure": "a calculated one from the Alexandria database"}, "ground_state": {"method": "r²SCAN+rVV10", "program": "dft", "energy_above_hull_meV_per_atom": 61, "magnetic_order": "none"}, "notes_on_the_results": {"notes": ["The free electrons' plasma energy is 2.88 eV (3.8 along a, 1.8 along b and 2.6 along c). The plasmon is given for light polarised along a, where the crystal conducts best. That polarisation's ε₁ first rises through zero at 1.55 eV, but with an ε₂ of 7.4 that is too damped to count as a plasmon. The lowest zero that is sharp, or has little loss, is the plasmon at 11.49 eV.", "Up to 8 eV, the mean ε₂ of the transitions between bands has a local peak of 13 at 2.9 eV. For light polarised along a, the ε₂ of the transitions between bands is already over 1 at 0.3 eV, the lowest energy that is looked at, so no onset is given. A clear window, in which it stays under 1 just above the plasmon, is looked for only where the plasmon lies under 5 eV.", "At 633 nm, depending on the polarisation, it reflects 29% along a, 26% along b and 36% along c, a contrast of 10 points.", "Between 0.5 and 5 eV, a small sphere of it in water absorbs with its most prominent peak at 1.48 eV, where its cross-section for each volume is 13 μm² per μm³ and ε is −0.95 + 8.3i for the polarisation that absorbs most. By 5 eV that cross-section has risen further, to 54. The sphere's plasmon needs ε₁ near −3.5 and a small ε₂.", "From 3.95 eV to 4.81 eV, ε₁ is negative for one polarisation and positive for another, and that is the widest of several such stretches. But to count as hyperbolic it has to be larger in size than ε₂ in both, and no such range is 0.05 eV wide. Within that stretch it comes nearest at 4.40 eV, where ε is 2.6 + 6.9i along a, 2.8 + 9.1i along b and −0.61 + 7.5i along c.", "The remaining notes are on the crystal's structure and ground state.", "Another structure of this formula, one from Alexandria in space group Cmcm too but with its atoms arranged differently, lies 34 meV per atom below the crystal."]}, "run_times": {"this_property": ["r²SCAN+rVV10 single point with independent-particle optics (16 atoms, 180 k-points, 293 bands, k·p interpolation between the k-points): 3.3 min on 16 vCPUs (Intel Xeon)."]}}